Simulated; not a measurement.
{"material": "amorphous SiO₂/largely crystalline HfO₂ with an oxide layer of 75% V and 25% Y", "family": "dipole layers between amorphous silica and largely crystalline hafnia", "design": {"dopant": "V", "codopant": "Y", "share": 25}, "added_cations_1e14_per_cm2": {"V": 5.44, "Y": 1.81}, "method": "Learned potentials made this structure. NEP89 quenched the two films, and PET-MAD relaxed them, and then, with every mass set to 25 u, melted the middle of the stack at 5000 K, held it at 3200 K for 4.5 ps, cooled it to 1400 K in 9 ps and then to 100 K, and relaxed it. r²SCAN at 500 eV (PAW, Γ point, dipole correction) then relaxed it for up to 12 steps, towards 0.12 eV/Å. Atoms tagged 0 stayed where the potentials put them, and those tagged 2 moved as one body. The undoped stacks' and crystalline oxides' values were calculated beforehand in the DFT code, with the same PAW files. A threshold shift is the vacuum step of a blank, which is the same stack with a layer of HfO₂, less this stack's.", "check_against_measurements": "This method missed its check: for six elements, differences between mean shifts were 0.32 V off, where 0.25 was allowed and predicting no change gives 0.44. That supports a large change's direction, and not its size. The other quantities are unchecked. No measured shift was compared for V. Measured with Y alone, in other stacks: −0.14 V for 0.1 nm of its oxide, and −0.22 V for 0.7 nm (Zheng et al., IEEE Transactions on Electron Devices, 2022).", "limits": "There is no silicon channel, gate metal or fixed charge, and the layer was put at the interface by hand. The potentials have no explicit long-range electrostatics. PET-MAD's energies favour large dipoles more than r²SCAN's do, so it probably exaggerates differences between layers. The slab's free faces can set its gap. The melt's height is fixed by an assumed volume for each oxide, which the added thickness mostly repeats.", "note": "This is one small glass. Its step scatters from glass to glass by 0.6 to 1.2 V, depending on the layer, so only the mean of many is a prediction. A state's shares are as the DFT code divides it among the atoms, and another division would give other shares.", "zero_of_the_shifts": "The blank only adds HfO₂ to HfO₂, which should shift nothing, yet its vacuum step lies 0.26 ± 0.05 V from that of the stack with no layer, for an unknown cause. So the zero of these shifts is unsure by about that much, and those from the blank were mostly more negative than the measured ones.", "threshold_shift_of_all_cells_V": {"mean": -0.318, "standard_error": 0.074, "cells": 126, "mean_from_the_stack_with_no_layer": -0.05}, "r2SCAN": {"vacuum_step_hafnia_less_silica_eV": -1.886, "slab_gap_eV": 2.288, "highest_filled_state_shares": {"O": 0.95, "Si": 0.03, "Hf": 0.0, "V": 0.0, "Y": 0.01}, "lowest_empty_state_shares": {"O": 0.27, "Si": 0.01, "Hf": 0.01, "V": 0.71, "Y": 0.0}, "threshold_shift_V": 0.784, "largest_force_left_eV_per_angstrom": 0.069, "dopants": {"V": {"effective_coordination_number": 3.68, "oxygen_bond_angstrom": 1.711, "share_of_its_oxygens_on_Si": 0.18, "share_of_its_oxygens_on_Hf": 0.55}, "Y": {"effective_coordination_number": 3.99, "oxygen_bond_angstrom": 2.186, "share_of_its_oxygens_on_Si": 0.5, "share_of_its_oxygens_on_Hf": 0.2}}, "Si_O_Si_bridges": 44, "oxygens_on_one_Si": 8, "O_O_bonds": 0}, "structure_from_the_learned_potentials": {"cell_angstrom": [10.5, 10.5, 30.0], "elements": "O Si O Si O O Si Si O Si O Si O O O O Si O O O O Si Si O O O Si O O O O O Si O O O O Si O O O O Si O O Si Si Si O O O Si O O Si O O O O O O Si Si O O O O O Si Si Si Si O O O O O Hf O Hf O Hf O O O O Hf O O O Hf O O O Hf Hf O O O O O Hf O O O Hf O O O O O Hf Hf Hf Hf Hf Hf O O Hf O O O O Hf Hf O Hf O O Hf O Hf O O O O Hf Hf Hf O O O O O O O O V O O O Y V V O O V V V O Y O O O O O O O O", "tags": "11000111100000111010100001100110101010001001010000001100100111111111110012121112111122121221121111122122122212211212212221221212222211112212121111111111111111111111111111", "positions_angstrom": [[2.145, 9.942, 13.227], [6.96, 2.342, 11.476], [5.775, 4.204, 5.744], [0.482, 7.724, 6.387], [7.397, 4.171, 7.753], [2.682, 3.47, 10.175], [5.69, 10.172, 11.217], [0.961, 9.328, 12.34], [6.567, 3.626, 12.38], [7.151, 4.893, 6.307], [1.87, 5.605, 8.622], [2.647, 4.184, 8.633], [4.549, 8.046, 6.645], [10.038, 4.964, 7.618], [6.96, 2.587, 9.861], [7.025, 5.319, 10.621], [6.356, 6.61, 9.98], [0.224, 9.252, 5.842], [7.594, 7.679, 9.914], [6.677, 8.81, 7.758], [5.88, 1.165, 11.819], [1.114, 0.074, 6.295], [10.056, 5.0, 5.987], [2.691, 8.866, 8.548], [0.391, 0.531, 7.663], [0.258, 8.037, 13.075], [2.216, 2.145, 11.044], [0.072, 7.45, 7.962], [1.223, 1.496, 5.514], [10.383, 5.779, 10.177], [0.635, 2.553, 11.573], [8.544, 4.627, 5.483], [2.72, 9.715, 9.98], [0.797, 4.043, 5.507], [2.928, 1.821, 12.488], [3.434, 2.932, 5.798], [6.806, 10.157, 10.034], [5.918, 7.465, 7.276], [4.088, 4.281, 7.897], [10.306, 6.548, 5.505], [4.076, 7.598, 13.272], [8.363, 1.619, 7.848], [0.286, 5.98, 8.643], [8.455, 8.076, 14.447], [2.669, 10.062, 6.348], [7.236, 5.119, 12.244], [9.507, 0.617, 8.471], [7.537, 9.067, 9.103], [5.611, 6.534, 8.568], [2.092, 7.518, 6.335], [8.942, 9.605, 8.575], [4.738, 3.371, 6.701], [8.488, 1.937, 11.966], [9.847, 1.21, 9.893], [7.131, 2.637, 8.238], [1.788, 3.089, 7.76], [0.06, 4.114, 14.662], [5.706, 2.26, 7.471], [6.842, 6.506, 6.339], [8.756, 5.126, 12.69], [4.234, 9.83, 10.574], [9.912, 1.401, 11.46], [5.45, 7.534, 12.44], [5.13, 7.118, 10.912], [6.446, 6.367, 12.987], [1.643, 8.908, 10.918], [6.031, 9.059, 12.357], [2.238, 0.813, 10.085], [2.56, 0.893, 13.843], [10.108, 8.075, 14.608], [1.808, 2.898, 6.123], [3.081, 8.616, 6.983], [9.62, 0.9, 18.497], [1.955, 9.155, 24.513], [8.952, 0.253, 20.834], [5.455, 9.153, 24.509], [5.329, 8.093, 20.474], [0.34, 7.26, 20.369], [9.022, 8.114, 20.469], [3.706, 2.756, 24.075], [0.52, 3.373, 19.364], [3.773, 1.525, 20.41], [7.314, 3.002, 18.481], [2.873, 7.142, 15.7], [3.708, 4.225, 22.685], [7.207, 4.224, 22.694], [5.639, 4.245, 19.177], [1.964, 6.712, 24.458], [2.129, 8.299, 20.297], [0.205, 4.228, 22.697], [7.205, 2.751, 24.08], [1.547, 4.645, 16.853], [5.493, 0.289, 20.848], [8.955, 6.711, 24.465], [3.644, 7.019, 20.451], [0.074, 1.556, 20.17], [3.391, 3.285, 19.397], [8.336, 9.172, 16.873], [2.002, 5.641, 20.797], [1.959, 3.904, 24.505], [7.209, 1.499, 22.494], [5.558, 9.534, 19.041], [3.714, 6.754, 22.499], [0.198, 1.502, 22.499], [8.72, 1.748, 16.002], [5.458, 5.343, 22.982], [0.203, 9.474, 22.7], [7.208, 6.752, 22.503], [4.743, 8.526, 17.367], [3.704, 9.474, 22.693], [8.953, 3.903, 24.513], [9.153, 4.446, 19.294], [2.006, 4.676, 18.86], [3.707, 8.005, 24.086], [4.574, 6.437, 16.722], [0.205, 8.007, 24.093], [8.955, 5.344, 22.989], [1.887, 0.814, 20.894], [5.456, 1.46, 24.445], [7.205, 8.004, 24.09], [3.704, 1.499, 22.494], [10.427, 6.68, 15.43], [7.207, 9.471, 22.695], [5.457, 6.71, 24.459], [8.821, 9.556, 18.948], [0.204, 2.756, 24.083], [5.591, 2.705, 20.475], [5.456, 0.087, 22.976], [0.207, 6.754, 22.508], [8.953, 9.155, 24.517], [1.954, 0.091, 22.982], [5.453, 3.902, 24.506], [7.233, 6.954, 20.387], [3.625, 10.275, 19.298], [9.268, 4.337, 17.087], [8.986, 5.635, 20.907], [1.954, 1.464, 24.45], [8.954, 0.091, 22.983], [7.294, 1.624, 20.337], [1.958, 5.344, 22.983], [2.515, 9.596, 17.005], [8.951, 1.461, 24.456], [0.174, 5.914, 18.911], [5.377, 5.557, 20.768], [1.464, 1.536, 14.793], [8.902, 2.863, 20.56], [2.015, 5.594, 13.322], [4.441, 5.419, 14.857], [4.49, 9.989, 16.176], [5.028, 0.572, 17.238], [7.16, 8.259, 18.872], [3.406, 6.279, 18.587], [0.235, 4.991, 12.118], [0.101, 5.009, 15.979], [7.951, 3.054, 16.705], [5.997, 9.463, 15.305], [10.341, 0.012, 12.157], [2.002, 9.82, 18.571], [7.339, 8.418, 15.748], [3.225, 6.37, 14.216], [6.914, 3.632, 15.678], [0.166, 0.737, 16.308], [0.342, 8.974, 18.79], [3.823, 0.435, 14.832], [7.312, 5.468, 19.032], [4.966, 4.662, 17.426], [7.113, 0.28, 18.87], [0.094, 9.378, 15.347], [6.562, 7.006, 16.267], [1.468, 0.906, 18.376]]}, "structure_after_r2SCAN": {"cell_angstrom": [10.5, 10.5, 30.0], "elements": "O Si O Si O O Si Si O Si O Si O O O O Si O O O O Si Si O O O Si O O O O O Si O O O O Si O O O O Si O O Si Si Si O O O Si O O Si O O O O O O Si Si O O O O O Si Si Si Si O O O O O Hf O Hf O Hf O O O O Hf O O O Hf O O O Hf Hf O O O O O Hf O O O Hf O O O O O Hf Hf Hf Hf Hf Hf O O Hf O O O O Hf Hf O Hf O O Hf O Hf O O O O Hf Hf Hf O O O O O O O O V O O O Y V V O O V V V O Y O O O O O O O O", "tags": "11000111100000111010100001100110101010001001010000001100100111111111110012121112111122121221121111122122122212211212212221221212222211112212121111111111111111111111111111", "positions_angstrom": [[2.115, 10.05, 13.158], [6.94, 2.388, 11.472], [5.775, 4.204, 5.744], [0.482, 7.724, 6.387], [7.397, 4.171, 7.753], [2.689, 3.505, 10.161], [5.688, 10.217, 11.187], [0.939, 9.412, 12.278], [6.526, 3.658, 12.385], [7.151, 4.893, 6.307], [1.87, 5.605, 8.622], [2.647, 4.184, 8.633], [4.549, 8.046, 6.645], [10.038, 4.964, 7.618], [6.952, 2.616, 9.858], [6.988, 5.336, 10.635], [6.35, 6.628, 9.975], [0.224, 9.252, 5.842], [7.596, 7.684, 9.917], [6.677, 8.81, 7.758], [5.878, 1.199, 11.804], [1.114, 0.074, 6.295], [10.056, 5.0, 5.987], [2.691, 8.866, 8.548], [0.391, 0.531, 7.663], [0.246, 8.121, 13.006], [2.195, 2.184, 10.989], [0.072, 7.45, 7.962], [1.223, 1.496, 5.514], [10.346, 5.782, 10.163], [0.619, 2.587, 11.528], [8.544, 4.627, 5.483], [2.72, 9.754, 9.949], [0.797, 4.043, 5.507], [2.926, 1.915, 12.42], [3.434, 2.932, 5.798], [6.803, 10.177, 10.008], [5.918, 7.465, 7.276], [4.088, 4.281, 7.897], [10.306, 6.548, 5.505], [4.016, 7.74, 13.16], [8.363, 1.619, 7.848], [0.286, 5.98, 8.643], [8.416, 8.298, 14.307], [2.669, 10.062, 6.348], [7.18, 5.157, 12.259], [9.507, 0.617, 8.471], [7.537, 9.067, 9.103], [5.611, 6.534, 8.568], [2.092, 7.518, 6.335], [8.942, 9.605, 8.575], [4.738, 3.371, 6.701], [8.477, 2.013, 11.959], [9.836, 1.24, 9.877], [7.131, 2.637, 8.238], [1.788, 3.089, 7.76], [0.054, 4.266, 14.56], [5.706, 2.26, 7.471], [6.842, 6.506, 6.339], [8.698, 5.191, 12.707], [4.227, 9.877, 10.556], [9.884, 1.457, 11.435], [5.426, 7.6, 12.392], [5.115, 7.169, 10.873], [6.382, 6.42, 12.973], [1.626, 8.968, 10.876], [6.046, 9.102, 12.319], [2.229, 0.851, 10.041], [2.497, 1.017, 13.751], [10.063, 8.242, 14.504], [1.808, 2.898, 6.123], [3.081, 8.616, 6.983], [9.528, 1.253, 18.32], [1.891, 9.579, 24.334], [8.886, 0.639, 20.659], [5.391, 9.577, 24.33], [5.252, 8.473, 20.305], [0.253, 7.625, 20.157], [8.931, 8.484, 20.317], [3.642, 3.18, 23.896], [0.466, 3.724, 19.225], [3.708, 1.888, 20.238], [7.23, 3.34, 18.32], [2.822, 7.319, 15.592], [3.644, 4.649, 22.505], [7.143, 4.648, 22.514], [5.557, 4.602, 19.012], [1.9, 7.136, 24.278], [2.102, 8.655, 19.996], [0.141, 4.652, 22.517], [7.141, 3.175, 23.9], [1.525, 4.891, 16.723], [5.438, 0.668, 20.671], [8.891, 7.135, 24.285], [3.606, 7.365, 20.267], [0.018, 1.904, 19.982], [3.321, 3.638, 19.245], [8.324, 9.471, 16.711], [1.923, 6.046, 20.617], [1.895, 4.328, 24.326], [7.145, 1.923, 22.314], [5.486, 9.906, 18.872], [3.65, 7.178, 22.32], [0.134, 1.926, 22.319], [8.644, 1.983, 15.812], [5.394, 5.767, 22.802], [0.139, 9.898, 22.52], [7.144, 7.176, 22.323], [4.676, 8.791, 17.21], [3.64, 9.898, 22.513], [8.889, 4.327, 24.334], [9.083, 4.794, 19.128], [1.939, 5.015, 18.718], [3.643, 8.429, 23.906], [4.573, 6.654, 16.543], [0.141, 8.431, 23.913], [8.891, 5.768, 22.81], [1.825, 1.149, 20.722], [5.392, 1.884, 24.266], [7.141, 8.428, 23.91], [3.64, 1.923, 22.314], [10.327, 6.853, 15.345], [7.143, 9.895, 22.515], [5.393, 7.134, 24.279], [8.73, 9.908, 18.796], [0.14, 3.18, 23.904], [5.519, 3.075, 20.302], [5.392, 0.511, 22.797], [0.143, 7.178, 22.328], [8.889, 9.579, 24.338], [1.89, 0.515, 22.802], [5.389, 4.326, 24.326], [7.16, 7.319, 20.209], [3.576, 10.672, 19.115], [9.238, 4.546, 16.946], [8.946, 6.025, 20.718], [1.89, 1.888, 24.27], [8.89, 0.515, 22.803], [7.228, 2.001, 20.153], [1.894, 5.768, 22.804], [2.429, 9.844, 16.918], [8.887, 1.885, 24.277], [0.107, 6.263, 18.714], [5.324, 5.942, 20.608], [1.38, 1.676, 14.66], [8.834, 3.234, 20.384], [1.949, 5.722, 13.239], [4.389, 5.599, 14.723], [4.488, 10.21, 16.035], [5.014, 0.829, 17.07], [7.078, 8.617, 18.696], [3.47, 6.504, 18.44], [0.17, 5.025, 12.101], [0.064, 5.192, 15.859], [7.896, 3.28, 16.553], [5.99, 9.716, 15.143], [10.292, 0.066, 12.134], [1.927, 10.123, 18.458], [7.321, 8.682, 15.607], [3.148, 6.531, 14.107], [6.92, 3.913, 15.5], [0.063, 0.917, 16.16], [0.226, 9.301, 18.641], [3.772, 0.619, 14.724], [7.241, 5.82, 18.869], [4.972, 4.88, 17.206], [7.04, 0.642, 18.7], [0.084, 9.536, 15.228], [6.539, 7.275, 16.142], [1.361, 1.205, 18.237]]}, "run_times": ["melt and quench of 2 cells with the learned potential PET-MAD, 64 runs (170 atoms): 2,615 to 6,395 s each on 4 vCPUs (AMD EPYC, Intel Xeon).", "r²SCAN relaxation, 128 runs (170 atoms): 99 to 728 s each on 16 vCPUs (AMD EPYC, Intel Xeon).", "HSE06 single point, 4 runs (170 atoms): 606 to 1,028 s each on 16 vCPUs (AMD EPYC, Intel Xeon)."]}